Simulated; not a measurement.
{"formula": "Gd2TiO5", "space_group": "Pnma", "property": "vacancy", "of": {"defect": "Ti vacancy", "charge": 0}, "method": {"name": "r²SCAN supercell, relaxed in a fixed cell", "program": "dft", "known_error": "In 25 pure metals the vacancy's energy was 0.3 eV from the measured one on average and up to 1.1 eV off, and five vacancies other than O's in compounds with a gap were 0.2 to 1.1 eV too low; no alloy or metallic compound was checked, and of magnetic compounds only two oxides, whose O vacancies were 0.3 and 0.9 eV too high."}, "notes": ["Those differ slightly, which adds to the error of any difference between the runs, and can by itself fail a check.", "It is in an antiferromagnetic supercell of 96 atoms that repeats every 10.5 Å.", "In the compound the chemical potential of Ti is at most its element's, and wherever it is lower, the vacancy costs less by as much.", "Only the neutral defect was calculated, though in a crystal with a gap a charged one may cost less.", "The remaining notes are on the crystal's structure and ground state.", "In a wide-gap oxide of Ti, V, Nb, Ta, Mo or W, the gap in r²SCAN is typically 0 to 15% below the measured edge of absorption, by our tests.", "r²SCAN can choose the wrong magnetic order, or give one to a crystal that really has none."], "caution": "Some of these results are doubtful; see the notes after them.", "values": {"formation_energy_with_its_atom_put_in_its_element_eV": 13.95, "the_same_with_no_atom_moved_eV": 16.55, "element_as": "ω-Ti (space group P6/mmm, lower in r²SCAN than its usual form)", "change_of_net_moment_muB": 2.0}, "structure": {"cell": {"a": 10.486, "b": 3.744, "c": 11.336}, "sites": [["Gd", "4c", 0.1117, 0.25, 0.2222], ["Gd", "4c", 0.1368, 0.25, 0.5562], ["Ti", "4c", 0.177, 0.25, 0.8792], ["O", "4c", 0.0122, 0.25, 0.8447], ["O", "4c", 0.224, 0.25, 0.0405], ["O", "4c", 0.2601, 0.25, 0.73], ["O", "4c", 0.2651, 0.25, 0.3819], ["O", "4c", 0.4932, 0.25, 0.1046]], "relaxed_in": "r²SCAN", "starting_structure": "a calculated one from the Materials Project"}, "ground_state": {"method": "r²SCAN", "program": "dft", "energy_above_hull_meV_per_atom": 0, "magnetic_order": "antiferromagnetic", "kind_of_order_is_decided_in_this_method": false}, "notes_on_the_results": {"notes": ["Relaxing moves the nearest atoms: 5 O by between 0.86 Å inwards and 0.24 Å outwards. That counts only the distance from the site, and the whole move is up to 1.68 Å. The distances that shorten by 0.4 Å or more, to under 3.6 Å, are 1 O–O from 3.02 to 1.24 Å, 1 Gd–O from 3.82 to 3.04 Å, 1 O–O from 3.74 to 3.10 Å and 1 O–O from 4.04 to 3.32 Å.", "The crystal's gap in r²SCAN is 3.76 eV, and the vacancy leaves 1.0 electrons in it, about 0.3 eV above the valence band, and 2.0 empty states in it, about 1.7 eV above the valence band. Further filled levels lie up to about 0.3 eV above the valence band.", "Many real oxides, nitrides and halides trap a hole on one or two anions beside a cation's vacancy, and a functional without exact exchange tends to spread it. So such a vacancy's empty levels may lie much deeper in the gap, and nothing here shows that it is a shallow acceptor.", "A learned potential (PET-OMat) gave DFT its first guess. It also pushed the atoms around this vacancy to look for other minima, and the lowest that it reached in that way led DFT to a higher form. Six further starting structures for DFT had a new bond or two between the vacancy's anions. Those gave no clearly lower form. The lowest form with a new pair of O that had no moment was also relaxed with spin started on those atoms. That gave the lowest form. Such a search can miss a still lower form. Also relaxed: the same site from a pushed guess, 0.37 eV higher (its largest move is O's 0.83 Å, its shortest new contact is O–O at 1.33 Å and its highest filled level lies about 0.6 eV above the valence band); the same site from a starting structure with bonded anions, 0.53 eV higher (its largest move is O's 1.22 Å, its shortest new contact is O–O at 1.33 Å and its highest filled level lies about 0.6 eV above the valence band); the same site from a starting structure with bonded anions, 0.84 eV higher (its largest move is O's 1.17 Å, its shortest new contact is O–O at 1.47 Å and its highest filled level lies about 0.9 eV above the valence band); the same site from a starting structure with bonded anions, 1.38 eV higher; the same site from its first guess, 1.95 eV higher; the same site from the undistorted crystal, 1.98 eV higher. Part of that comparison is only on the relaxation's coarser k-points.", "The remaining notes are on the crystal's structure and ground state.", "Learned potentials relaxed some other structures of this formula and put them higher, and DFT didn't calculate them, so one may still be lower.", "The magnetic order is undecided, since the lowest states are too close to rank with confidence.", "The gap depends on the order: in r²SCAN and on the same k-points, another state, with a net moment of 3.5 μB per formula unit, has a gap that is 0.05 eV narrower."]}, "run_times": {"this_property": ["The learned potential PET-OMat, relaxations of a supercell with a vacancy (95 atoms, 1 defect position): 2.1 min on 16 vCPUs (Intel Xeon).", "r²SCAN relaxation in a fixed cell, 11 runs (4 k-points, spin-polarised): from 64 s (96 atoms, 6 steps) to 6.8 min (95 atoms, 24 steps) on 16 vCPUs, summing to 46 min.", "r²SCAN single point, 4 runs (spin-polarised): from 35 s (32 atoms, 81 k-points) to 8.5 min (95 atoms, 3×3×3 k-mesh) on 16 vCPUs, summing to 12 min.", "r²SCAN single point, 2 runs (spin-polarised): 58 s (32 atoms, 12 k-points) and 12 min (95 atoms, 4 k-points) on 4 vCPUs (Intel Xeon).", "r²SCAN single point (95 atoms, 3×3×3 k-mesh, spin-polarised): 27 min on 16 vCPUs (AMD EPYC).", "Together these used 24 vCPU-hours.", "Its runs, timed or not, include those on the perfect crystal, but not any shared ones behind its element's energy."]}}